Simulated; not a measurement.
{"material": "P-3m1 PtTe₂(0001) on Fm-3m TbAs(100)", "family": "joints between two conductors", "design": {"substrate": "TbAs", "film": "PtTe2", "fit": 1}, "method": "One abrupt interface between two stoichiometric slabs in vacuum, at 0 K, with the film strained to the substrate. Indices are on the axes of each space group's standard setting. Each crystal was relaxed beforehand in r²SCAN+rVV10 in VASP. The learned potential PET-MAD ranked its faces and endings, and with D3 chose the arrangement, and but for magnetic metals and some other magnets set the film's thinning and inner displacements and each slab's far face, which DFT holds as they are. r²SCAN+rVV10 in our DFT code (PAW, 480 eV, dipole correction) relaxed up to 6 Å on each side of the interface, and the same atoms of each slab alone, for up to three pairs of endings. The values are those of the pair with the highest work of separation less the cost of its two cuts, which is the potential's less what the bare slabs gain in DFT.", "check_against_measurements": {"summary": "The works were compared with published values for 30 pairs. The 6 pairs of solid elements, whose values rest on estimated surface energies, were 0.27 J/m² off (root mean square), but the 24 of a metal on a carbide, nitride or boride, mostly measured as liquid drops and then raised by 28% (the median by which the solid metals' calculated surface energies exceed their liquids' measured surface tensions), were 1.3 J/m² too high on average, and their differences hardly beat predicting none (1.15 against 1.26 J/m²). The work functions of 41 faces, nearly all of elements, were 0.31 eV off, and 0.11 eV too low on average. Works between other compounds, and the distance, are unchecked. About a fifth of the library was added after this comparison: most of its magnets, ordered alloys and semimetals, every crystal of over 24 atoms, and those with Pr, Nd or a noble gas.", "properties": {"work of separation": {"bar": "missed, with an error in a change of 1.18 J/m², against a bar of 0.45 and 1.44 for predicting no change", "least_change_taken_as_resolved": "1.45 J/m²"}, "contact potential": {"bar": "missed, with an error in a change of 0.41 eV, against a bar of 0.30 and 0.82 for predicting no change", "least_change_taken_as_resolved": "0.45 eV"}}}, "known_limit": "Where our DFT code holds a lanthanide's 4f shell in the core, it uses pslibrary's PAW files with an added f projector. That projector was set by agreement with VASP, so a repeat in VASP isn't wholly independent.", "warnings": ["The 4f electrons of Tb are held in the core, as for a trivalent atom, by pslibrary's PAW files with an added f projector that was set by agreement with VASP.", "Nothing tests how far the two crystals would react in time, or whether this interface could be grown. Other faces, endings or oxygen contents can give very different values."], "caution": "Some of these results are doubtful; see the notes after them.", "substrate": {"formula": "TbAs", "space_group": "Fm-3m", "lattice_lengths_A": [5.824, 5.824, 5.824], "face": "(100)", "cells_in_the_ending": 1, "outer_planes_before_relaxing": "TbAs, TbAs at 2.9 Å", "on_the_relaxed_bare_face": "each element's outermost atom lies at a depth of 0.0 Å for As and 0.1 Å for Tb", "bare_work_function_eV": 3.98}, "film": {"formula": "PtTe2", "space_group": "P-3m1", "lattice_lengths_A": [4.042, 4.042, 5.304], "face": "(0001)", "cells_in_the_ending": 1, "outer_planes_before_relaxing": "Te, Pt at 1.4 Å, Te at 2.7 Å", "on_the_relaxed_bare_face": "each element's outermost atom lies at a depth of 0.0 Å for Te and 1.4 Å for Pt", "note": "The lattice lengths are the unstrained crystal's, and the bare levels the strained film's.", "bare_work_function_eV": 4.48}, "fit": "6 cells of PtTe₂(0001) on 5 of TbAs(100), with [11-20] along [011], in 84.8 Å² and 94 atoms; the film is strained by +1.9% and −2.0% in the plane and +0.5% along its normal", "values": {"work_of_separation_J_per_m2": 0.55, "shortest_distance_across_A": 3.21, "contact_potential_eV": 0.51}, "standard_errors": {}, "definitions": {"work_of_separation_J_per_m2": "The energy to part the interface into two relaxed slabs, with the film still strained.", "shortest_distance_across_A": "The shortest distance between an atom of the substrate and one of the film.", "contact_potential_eV": "The film's work function less the substrate's, on the bare faces that join."}, "search": ["the learned potential PET-MAD, with D3's dispersion, relaxed 32 placings, and has a work of separation of 0.63 J/m² for this one", "TbAs ends, before relaxing and in one cell of its face, in TbAs, TbAs at 2.9 Å", "PtTe₂ ends, before relaxing and in one cell of its face, in Te, Pt at 1.4 Å, Te at 2.7 Å", "the potential has no spin, and was given Y in place of Tb"], "other_endings": [], "bonding": "shortest distance across 3.21 Å (Te–Tb, the film's atom first); contacts within 1.17 times their covalent radii and 0.7 Å of both atoms' shortest: Te–Tb 5.9 per nm² at 3.21–3.47 Å", "structure": {"cell_A": [[4.118, 0.0, 0.0], [0.0, 20.591, 0.0], [0.0, 0.0, 38.4]], "symbols": "Tb As Tb As Tb As Tb As Tb As Tb As Tb As Tb As Tb As Tb As Tb As Tb As Tb As Tb As Tb As Tb As Tb As Tb As Tb As Tb As Te Pt Te Te Pt Te Te Pt Te Te Pt Te Te Pt Te Te Pt Te Te Pt Te Te Pt Te Te Pt Te Te Pt Te Te Pt Te Te Pt Te Te Pt Te Te Pt Te Te Pt Te Te Pt Te Te Pt Te Te Pt Te", "substrate_atoms": 40, "positions_from_the_learned_potential_A": [[2.06, 2.06, 6.66], [4.12, 0.0, 6.52], [4.12, 0.0, 9.46], [2.06, 2.06, 9.49], [2.05, 2.06, 12.37], [4.11, 4.12, 12.34], [4.11, 0.03, 15.26], [2.02, 2.09, 15.22], [2.06, 6.18, 6.66], [4.12, 4.12, 6.52], [4.12, 4.12, 9.46], [2.06, 6.18, 9.49], [2.06, 6.18, 12.37], [4.12, 8.23, 12.36], [4.11, 4.12, 15.21], [2.05, 6.15, 15.22], [2.06, 10.3, 6.66], [4.12, 8.24, 6.52], [4.12, 8.24, 9.46], [2.06, 10.3, 9.49], [2.06, 10.29, 12.39], [0.0, 12.36, 12.39], [4.11, 8.2, 15.25], [2.1, 10.26, 15.25], [2.06, 14.42, 6.66], [4.12, 12.36, 6.52], [4.12, 12.36, 9.46], [2.06, 14.42, 9.49], [2.06, 14.42, 12.4], [0.0, 16.48, 12.4], [0.02, 12.32, 15.29], [2.01, 14.42, 15.28], [2.06, 18.54, 6.66], [4.12, 16.48, 6.52], [4.12, 16.48, 9.46], [2.06, 18.54, 9.49], [2.06, 18.54, 12.39], [4.12, 0.0, 12.37], [0.01, 16.5, 15.31], [2.11, 18.57, 15.28], [0.93, 15.9, 31.88], [2.98, 17.02, 30.49], [2.99, 14.71, 29.13], [0.93, 15.79, 26.48], [2.99, 16.91, 25.11], [2.99, 14.61, 23.74], [0.88, 15.71, 21.23], [2.95, 16.76, 19.83], [3.04, 14.41, 18.53], [2.99, 12.47, 31.88], [0.93, 13.58, 30.49], [0.93, 11.27, 29.13], [2.99, 12.36, 26.48], [0.93, 13.48, 25.11], [0.93, 11.17, 23.74], [3.01, 12.22, 21.25], [0.94, 13.37, 19.94], [0.86, 11.17, 18.41], [0.93, 9.03, 31.88], [2.98, 10.15, 30.49], [2.99, 7.84, 29.13], [0.93, 8.92, 26.48], [2.99, 10.05, 25.11], [2.99, 7.74, 23.74], [0.91, 8.8, 21.08], [2.97, 9.98, 19.76], [3.03, 7.75, 18.29], [2.99, 5.6, 31.88], [0.93, 6.72, 30.49], [0.93, 4.41, 29.13], [2.99, 5.49, 26.48], [0.93, 6.62, 25.11], [0.93, 4.31, 23.74], [3.0, 5.37, 20.97], [0.94, 6.54, 19.62], [0.91, 4.23, 18.25], [0.93, 2.17, 31.88], [2.98, 3.29, 30.49], [2.99, 0.98, 29.13], [0.93, 2.06, 26.48], [2.99, 3.19, 25.11], [2.99, 0.88, 23.74], [0.92, 1.93, 20.95], [3.0, 3.06, 19.57], [3.03, 0.69, 18.24], [2.99, 19.33, 31.88], [0.93, 20.45, 30.49], [0.93, 18.14, 29.13], [2.99, 19.22, 26.48], [0.93, 20.35, 25.11], [0.93, 18.04, 23.74], [3.01, 19.14, 21.06], [0.93, 20.18, 19.62], [0.86, 17.74, 18.37]], "relaxed_positions_A": [[2.06, 2.06, 6.66], [4.12, 0.0, 6.52], [4.12, 0.0, 9.46], [2.06, 2.06, 9.49], [2.05, 2.06, 12.37], [4.11, 4.12, 12.34], [4.1, 0.04, 15.23], [2.04, 2.09, 15.28], [2.06, 6.18, 6.66], [4.12, 4.12, 6.52], [4.12, 4.12, 9.46], [2.06, 6.18, 9.49], [2.06, 6.19, 12.37], [4.12, 8.24, 12.36], [4.11, 4.14, 15.19], [2.04, 6.17, 15.28], [2.06, 10.3, 6.66], [4.12, 8.24, 6.52], [4.12, 8.24, 9.46], [2.06, 10.3, 9.49], [2.06, 10.3, 12.39], [-0.0, 12.36, 12.39], [4.1, 8.22, 15.22], [2.09, 10.27, 15.29], [2.06, 14.42, 6.66], [4.12, 12.36, 6.52], [4.12, 12.36, 9.46], [2.06, 14.42, 9.49], [2.06, 14.42, 12.4], [0.0, 16.48, 12.4], [0.01, 12.33, 15.27], [2.03, 14.42, 15.32], [2.06, 18.54, 6.66], [4.12, 16.48, 6.52], [4.12, 16.48, 9.46], [2.06, 18.54, 9.49], [2.06, 18.54, 12.4], [4.11, 0.01, 12.37], [0.02, 16.5, 15.29], [2.09, 18.58, 15.32], [0.92, 15.85, 31.79], [2.98, 16.97, 30.41], [2.98, 14.66, 29.04], [0.93, 15.74, 26.39], [2.99, 16.86, 25.02], [2.99, 14.56, 23.66], [0.89, 15.67, 21.23], [2.96, 16.77, 19.87], [3.04, 14.47, 18.49], [2.98, 12.42, 31.79], [0.92, 13.54, 30.41], [0.92, 11.23, 29.04], [2.99, 12.31, 26.39], [0.93, 13.43, 25.02], [0.93, 11.12, 23.66], [3.02, 12.21, 21.18], [0.95, 13.36, 19.89], [0.86, 11.15, 18.36], [0.92, 8.98, 31.79], [2.98, 10.1, 30.41], [2.98, 7.79, 29.04], [0.93, 8.87, 26.39], [2.99, 10.0, 25.02], [2.99, 7.69, 23.66], [0.9, 8.79, 21.04], [2.97, 9.96, 19.73], [3.05, 7.71, 18.28], [2.98, 5.55, 31.79], [0.92, 6.67, 30.41], [0.92, 4.36, 29.04], [2.99, 5.44, 26.39], [0.93, 6.57, 25.02], [0.93, 4.26, 23.66], [3.01, 5.36, 20.99], [0.94, 6.5, 19.65], [0.9, 4.2, 18.27], [0.92, 2.12, 31.79], [2.98, 3.24, 30.41], [2.98, 0.93, 29.04], [0.93, 2.01, 26.39], [2.99, 3.14, 25.02], [2.99, 0.83, 23.66], [0.92, 1.92, 20.99], [2.99, 3.05, 19.63], [3.03, 0.69, 18.28], [2.98, 19.28, 31.79], [0.92, 20.4, 30.41], [0.92, 18.09, 29.04], [2.99, 19.17, 26.39], [0.93, 20.3, 25.02], [0.93, 17.99, 23.66], [3.01, 19.12, 21.1], [0.94, 20.19, 19.69], [0.87, 17.77, 18.41]], "largest_force_eV_per_A": 0.024}, "notes_on_the_results": {"warnings": ["TbAs has few states at its Fermi level, which its faces, strain or doping can therefore move, and it's calculated without spin–orbit coupling."]}, "run_times": ["structure search with the learned potential PET-MAD and D3 (94 atoms): 90 s on 16 vCPUs (AMD EPYC).", "r²SCAN+rVV10 relaxation of a slab in our DFT code, 3 runs (40 to 94 atoms): 16 to 493 s each on 16 vCPUs (AMD EPYC).", "r²SCAN+rVV10 single point of a slab in our DFT code (94 atoms): 437 s on 60 vCPUs (Intel Xeon).", "r²SCAN+rVV10 single point of a slab in our DFT code, 2 runs (40 to 54 atoms): 46 to 274 s each on 16 vCPUs (AMD EPYC)."]}